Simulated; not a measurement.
{"formula": "MgPt3Ga2", "space_group": "P6/mmm", "property": "plasma frequency and Fermi velocity", "method": {"name": "r²SCAN", "program": "The DFT code and BoltzTraP2 26.3.1", "known_error": "In our tests on 28 metals, its plasma frequencies missed the measured ones by 13% in the median and were mostly too high, most of all in the magnets Fe and FeSn, at 1.7 and 2.6 times the measured."}, "notes": ["BoltzTraP2 interpolated the bands from 396 irreducible k-points. The sums over the Fermi surface are at 300 K, without spin–orbit coupling. The plasma frequency is Drude's, unscreened. All electrons are taken to have one mean free path λ, which isn't calculated. Correlations that make electrons heavier are left out."], "values": {"plasma_frequency_eV": 5.98, "rms_fermi_velocity_1e5_m_per_s": 10.3, "resistivity_times_mean_free_path_1e-16_ohm_m2": 15.0, "lowest_plasma_frequency_eV": 3.48, "highest_plasma_frequency_eV": 9.12, "resistivity_times_mean_free_path_along_best_axis_1e-16_ohm_m2": 6.92, "resistivity_times_mean_free_path_along_worst_axis_1e-16_ohm_m2": 36.3}, "structure": {"cell": {"a": 5.521, "c": 4.044}, "sites": [["Mg", "1a", 0, 0, 0], ["Pt", "3f", 0.5, 0, 0], ["Ga", "2d", "1/3", "2/3", 0.5]], "relaxed_in": "r²SCAN", "starting_structure": "a calculated one from the Alexandria database"}, "ground_state": {"method": "r²SCAN", "program": "dft", "energy_above_hull_meV_per_atom": 42, "magnetic_order": "none"}, "notes_on_the_results": {"notes": ["The plasma frequency is 3.48 eV in the ab plane and 9.12 along c, with a root mean square of 5.98. On their own k-mesh, these sums have 0.23 states per eV and atom at the Fermi level.", "The resistivity times λ is 36.3 × 10⁻¹⁶ Ω m² in the ab plane and 6.92 along c, with a harmonic mean of 15.0."]}, "run_times": {"this_property": ["r²SCAN single point with band energies, 4 runs (6 atoms, 490 k-points): from 10 s (bands at 84 k-points) to 21 s (bands at 320 k-points) on 4 vCPUs (AMD EPYC), summing to 63 s.", "r²SCAN single point with band energies (6 atoms, 490 k-points, bands at 396 k-points): 7 s on 16 vCPUs (AMD EPYC).", "BoltzTraP2, band interpolation and Boltzmann transport, 3 runs (6 atoms, 4 bands): from 8 s (171 irreducible k-points) to 12 s (396 irreducible k-points) on 4 vCPUs (AMD EPYC), summing to 30 s.", "Together these used 8.1 vCPU-minutes."]}}